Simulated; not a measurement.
{"material": "amorphous In₁₅Se₆₆S₁₉", "nominal_atomic_percent": {"In": 15.0, "S": 19.0, "Se": 66.0}, "how_its_cells_were_made": "A learned potential (a NEP) cooled 6 melts of about 100 atoms (starting temperature 1200 K) at 0.7 K/ps, under 0.3 GPa, and another, PET-MAD, annealed them. VASP, in r²SCAN+rVV10 without spin, then relaxed each glass's atoms and volume at 0 K. The melts were cooled under a load, which was chosen to bring six trial glasses near their measured densities. So fast a quench leaves more disorder than a real glass has, and the composition may really crystallise or unmix.", "remarks": ["Some of these results are doubtful; see the notes after them."], "cells": 5, "density": {"method": "The volume that VASP's r²SCAN+rVV10 gave after the learned potential's quench.", "known_error": "It was about 4% under the measured density in 32 chalcogenide glasses and films.", "g_per_cm3": 4.37}, "thermal_conductivity": {"method": "Calculated by the harmonic theory of Allen and Feldman, in r²SCAN+rVV10 without spin, by our plane-wave PAW DFT code. That relaxed each cell's atoms again at its volume, to 0.003 eV/Å, and found its force constants by perturbation theory, at 300 eV and Γ. They were interpolated to 4×4×4 wavevectors, with the long-ranged forces of the Born charges. Those forces are left out in cells 3, 4 and 5, where the filled and empty levels at that k-point, which may be a defect's, lie within 0.5 eV, and the levels there are smeared by 0.05 eV. A mode's diffusivity sums its couplings to the others by the heat flux, and we gave that sum's delta function a Gaussian's standard deviation of 0.38 to 0.4 meV, which is four spacings of the lower half of the modes. The modes have Bose–Einstein statistics, and the structure is frozen at every temperature. Anharmonicity, the long free paths of sound waves, any electrons' heat and a film's interfaces are left out.", "known_error": "It usually reads low, and it failed its check on changes. For about 35 chalcogenide glasses and films at room temperature, it gave a median of about 0.75 of the measured value, and 0.6 to 1.15 for eight in ten. Most bulk selenides read about 0.7, as did Ge₂Sb₂Te₅, the best-measured film, while one laboratory's films and two Te-rich glasses mostly read high. It followed the changes among bulk Ge–Ga–Se glasses, but among like tellurides it did worse than assuming none. Other temperatures are unchecked, and many such glasses soften or crystallise below 600 K.", "numerical_tests": "In tests on about ten chalcogenide cells, another k-point moved the value at 300 K by up to 4%, and the recommended 500 eV by about 1% at most. Leaving out the Born charges' forces lowered it by 2 to 6%. VASP's force constants, with our own sum, gave 7% more in one cell. Twice the atoms moved GeSe₂'s by −1 ± 3%.", "at_300_k_w_per_m_k": 0.146, "its_standard_error_over_the_cells": 0.002, "by_cell_at_300_k_w_per_m_k": {"1": 0.145, "2": 0.14, "3": 0.149, "4": 0.149, "5": 0.147}, "thermal_diffusivity_at_300_k_mm2_per_s": 0.107, "by_temperature_w_per_m_k": {"100 K": 0.134, "150 K": 0.141, "200 K": 0.144, "250 K": 0.145, "300 K": 0.146, "400 K": 0.147, "500 K": 0.147, "600 K": 0.147}}, "minimum_thermal_conductivity": {"method": "Cahill and Pohl's formula, for comparison, with the speeds of sound from Voigt's averages of VASP's r²SCAN+rVV10 elastic constants. For those a learned potential proposed how the ions follow a strain.", "known_error": "It reads high. For about 35 chalcogenides, the value at 300 K was a median 1.3 times the measured one, and 1.1 to 2.1 for eight in ten. Such cells' Young's moduli average about 14% under the measured ones, so the speeds are probably a little low.", "longitudinal_and_transverse_speeds_km_per_s": [2.36, 1.26], "at_300_k_w_per_m_k": 0.29, "at_high_temperature_w_per_m_k": 0.29}, "thermodynamics": {"method": "Our harmonic sums over the same r²SCAN+rVV10 modes of our DFT code, at constant volume.", "known_error": "They weren't checked against measurements. They leave out anharmonicity, expansion, the glass transition and the configurational entropy.", "heat_capacity_j_per_g_k": {"100 K": 0.23, "150 K": 0.273, "200 K": 0.294, "250 K": 0.306, "300 K": 0.313, "400 K": 0.32, "500 K": 0.324, "600 K": 0.326}, "vibrational_entropy_at_300_k_j_per_k_and_mole_of_atoms": 41.6, "zero_point_energy_mev_per_atom": 27.0}, "vibrations": {"method": "Our sums over the same harmonic r²SCAN+rVV10 modes and Allen–Feldman diffusivities of our DFT code, with the cells pooled. A participation ratio is 1 where all atoms share a mode's energy equally.", "known_error": "They weren't checked against measurements. In four cells of various glasses, VASP's wavenumbers agreed within about 5 cm⁻¹ (root mean square). So small a cell describes the lowest band poorly, and overstates a localised mode's participation ratio.", "columns": ["per cent of the modes", "their mean diffusivity in mm²/s", "per cent of the conductivity at 300 K", "their mean participation ratio at Γ", "per cent of the infrared intensity at Γ, by the Born charges of cells 1 and 2"], "by_wavenumber_per_cm": {"0 to 50": [17.8, 0.278, 49.0, 0.43, 2.4], "50 to 100": [25.7, 0.143, 36.3, 0.42, 8.0], "100 to 150": [15.2, 0.06, 8.7, 0.24, 9.2], "150 to 200": [11.9, 0.026, 3.0, 0.13, 24.3], "200 to 250": [12.0, 0.02, 2.1, 0.1, 24.7], "250 to 300": [8.9, 0.009, 0.7, 0.05, 16.3], "300 to 350": [4.4, 0.004, 0.1, 0.03, 10.8], "350 to 400": [2.9, 0.002, 0.0, 0.03, 3.1], "400 to 450": [0.7, 0.001, 0.0, 0.02, 0.4], "450 to 500": [0.2, 0.0, 0.0, 0.02, 0.7], "500 to 550": [0.1, 0.0, 0.0, 0.02, 0.0], "550 to 600": [0.1, 0.0, 0.0, 0.02, 0.0]}}, "notes_on_the_results": {"remarks": ["1 of the 6 melts ended with crystallites or stacked layers, and is left out."]}, "run_times": ["r²SCAN+rVV10 relaxation, perturbation theory with a field and Allen–Feldman sums in our DFT code, 2 runs (98 to 102 atoms): 916 to 1,102 s each on 16 vCPUs (AMD EPYC).", "r²SCAN+rVV10 relaxation, perturbation theory and Allen–Feldman sums in our DFT code, 3 runs (98 to 102 atoms): 760 to 1,083 s each on 16 vCPUs (AMD EPYC)."]}